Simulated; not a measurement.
{"title": "Diffusion of Re through RuTi, by Ti vacancies", "series": ["Guests in RuTi, on the Ti site", "Re in intermetallic compounds, on a host atom's site"], "method": "Plane-wave PAW DFT in our DFT code, in a neutral periodic cell of the ideal crystal, of fixed size, at 0 K, with no zero-point energy or spin–orbit coupling. The learned potential PET-OMat-S 1.0 proposed starting structures, and gives none of the values. r²SCAN relaxed them with quicker settings: a 2×2×2 k-mesh, a smearing of 0.2 eV, coarser grids, larger cores for a host's late metals, and plane waves that fade out around 390 eV. r²SCAN's energies are single points at those structures, on a 5×5×5 mesh (interpolated from a coarser one) with that cutoff at 450 eV and a search for lower electronic and magnetic states, and are extrapolated from a smearing of 0.1 eV to none. PBEsol, RPBE and optB86b-vdW gave single points on the coarse mesh, with spin only where r²SCAN has moments and with those structures stretched to each one's own lattice, and take r²SCAN's correction for the mesh.", "search": "The potential found 9 forms and tried 31 paths between them. r²SCAN then made 11 relaxations, screened the saddles that could matter by single points, and made 4 climbing-image elastic bands, from bent starts. No saddle's vibrations were calculated. The search allows one vacancy, within 5.6 Å of the guest, and at most one host atom on a wrong site, so it leaves out clusters of vacancies. This is diffusion through the perfect lattice, while in a real film grain boundaries are often much faster.", "definitions": "The migration barrier is the highest saddle of the lowest path found on which the guest can travel without end, over the defect's lowest form. The pair has to travel as a whole, so the vacancy must also get round the guest, or leave it and come back. A binding energy is positive where the two attract. The activation energies are the highest saddle over the lone guest on its site, with and without the cost of making the vacancy, and hold at low temperature while few guests are paired. But where a vacancy costs less than the binding energy, most guests on these sites are paired in equilibrium, so the one with equilibrium vacancies counts from the pair, and equals the migration barrier. Clusters aren't allowed for. A guest that prefers another sort of site has to pay that difference too. A removed host atom goes to a reservoir at either of two limits. Each is where the host meets that pure element (hexagonal close-packed Ru; hexagonal close-packed Ti) or, if that comes first, where the other element's vacancies cost nothing. Each method has its own limits, which are named as in r²SCAN. These are outer bounds, which ignore antisites, the host's other compounds and any that the guest would form. A relaxation volume is by how much the defect would swell a free crystal, and directions are on the conventional cell's three axes.", "known_errors": "Against measurements, the main method's activation energies with equilibrium vacancies, taken at a pure element's chemical potential or midway between the two and not at these records' narrower limits, were 51% off on average (2.25 eV, and at worst 101% too high, for Mo in MoSi₂) for 10 cases in TiC, ZrC, NbC, NiAl, MoSi₂, TiSi₂, CoSi₂ and TiN, and 9 were too high. That misses our mark for the values. The other functionals erred alike. The cell's size and the search's limits explain a part. The rest, which wasn't tested, is probably that real samples are off stoichiometry, and diffuse by clusters of defects or along boundaries. So diffusion in a real film may be many decades faster. The barrier wasn't checked apart from the other terms. In tests, a final mesh 1.6 times as dense moved 9 barriers by 0.01 eV on average (0.4% of their size, and 0.03 eV at most), and 21 vacancies' formation energies by 0.03 eV on average (1.4% of their size, and 0.13 eV at most). Cells of twice the size moved 14 barriers by 0.09 eV on average (3.0% of their size, and 0.39 eV at most), and 12 vacancies' formation energies by 0.07 eV on average (2.3% of their size, and 0.29 eV at most). VASP in our DFT code's place moved 7 barriers by 0.01 eV on average (0.3% of their size, and 0.02 eV at most), and 4 vacancies' formation energies by 0.01 eV on average (0.3% of their size, and 0.02 eV at most). The search can miss a lower path or form. Of 53 routes that a test searched again, twice as hard and with other potentials, 4 ended with a saddle or a resting form over 0.1 eV lower, and 2 with one that much higher, by up to 23% of the barrier. Binding energies are less sure in proportion. The denser mesh moved 7 of them by 0.03 eV on average (9% of their size, and 0.06 eV at most), and the larger cells moved 10 by 0.04 eV (10%, and 0.14 eV at most).", "doubts": ["Some of these results are doubtful; see the notes after them."], "host": {"name": "RuTi", "structure": "CsCl type", "space_group": "Pm-3m (221)", "r²SCAN lattice constants, Å": [3.066, 3.066, 3.066], "r²SCAN bulk modulus, GPa": 229, "supercell": "108 sites, at least 13.01 Å from their images", "formation energy, eV per atom": {"r²SCAN": -0.85, "PBEsol": -0.75, "RPBE": -0.74, "optB86b-vdW": -0.76}, "r²SCAN mean Bader charges, e": {"Ru": -1.45, "Ti": 1.45}, "r²SCAN chemical potentials, in eV from the pure elements'": {"Ru-rich": {"Ru": 0.0, "Ti": -1.7}, "Ti-rich": {"Ru": -1.7, "Ti": 0.0}}}, "values": {"migration barrier, eV": {"r²SCAN": 3.77, "PBEsol": 3.75, "RPBE": 3.42, "optB86b-vdW": 3.51}, "vacancy's formation energy, eV": {"against pure Ti": {"r²SCAN": 3.86, "PBEsol": 3.66, "RPBE": 3.38, "optB86b-vdW": 3.44}, "Ru-rich": {"r²SCAN": 2.16, "PBEsol": 2.15, "RPBE": 1.9, "optB86b-vdW": 1.91}, "Ti-rich": {"r²SCAN": 3.86, "PBEsol": 3.66, "RPBE": 3.38, "optB86b-vdW": 3.44}}, "activation energy with equilibrium vacancies, eV": {"Ru-rich": {"r²SCAN": 5.51, "PBEsol": 5.67, "RPBE": 5.04, "optB86b-vdW": 5.24}, "Ti-rich": {"r²SCAN": 7.21, "PBEsol": 7.18, "RPBE": 6.52, "optB86b-vdW": 6.77}}, "binding energy of the lowest pair, eV": {"r²SCAN": 0.42, "PBEsol": 0.24, "RPBE": 0.29, "optB86b-vdW": 0.18}, "activation energy at a fixed concentration of vacancies, eV": {"r²SCAN": 3.35, "PBEsol": 3.52, "RPBE": 3.14, "optB86b-vdW": 3.33}, "r²SCAN binding energy of a pair 5.31 Å apart, partly with the quicker settings, eV": 0.21, "the path's highest hop that moves the guest": {"in which": "the guest moves 2.91 Å", "its top over the lowest pair, eV": {"r²SCAN": 3.77, "PBEsol": 3.75, "RPBE": 3.42, "optB86b-vdW": 3.51}}, "directions": "That barrier is for travel in all three dimensions.", "agreement": "r²SCAN, PBEsol, RPBE and optB86b-vdW put the migration barrier from 3.42 to 3.77 eV, a spread of 9% of r²SCAN's value."}, "rates": {"about": "Each is log₁₀ of a rate in s⁻¹, as ν exp(−E/kT) with that functional's energy. ν is 3.4 THz, the frequency in a sine-shaped well of the limiting hop's r²SCAN height, length and mass. That leaves out the entropy and the number of equivalent hops, which can add two or more decades, and an error of 0.1 eV is 0.75 decades at 400 °C.", "one pair's passages over the highest saddle": {"100 °C": {"r²SCAN": -38.4, "PBEsol": -38.2, "RPBE": -33.7, "optB86b-vdW": -34.9}, "400 °C": {"r²SCAN": -15.7, "PBEsol": -15.6, "RPBE": -13.1, "optB86b-vdW": -13.7}, "800 °C": {"r²SCAN": -5.2, "PBEsol": -5.1, "RPBE": -3.5, "optB86b-vdW": -3.9}}}, "the lowest form, in r²SCAN": {"form": "The guest is on a site of Ti, 0.08 Å from its centre. Empty site: Ti (3.0 Å from the guest).", "guest's nearest atoms' distances, Å": {"Ru": [2.59, 2.59, 2.59, 2.59, 2.69, 2.69, 2.69, 2.69], "Ti": [3.05, 3.05, 3.06, 3.06, 3.14]}, "guest's Bader charge, e": -0.02, "guest's Bader volume, Å³": 16.5, "guest's moment, μB": 0.0, "relaxation volume, Å³": -7.1, "atoms around the guest (x y z from it, Å)": "Ru 1.52 -1.44 -1.52; Ru -1.52 -1.44 1.52; Ru 1.52 -1.44 1.52; Ru -1.52 -1.44 -1.52; Ru -1.52 1.61 -1.52; Ru 1.52 1.61 1.52; Ru 1.52 1.61 -1.52; Ru -1.52 1.61 1.52; Ti 0.00 0.07 3.05; Ti 0.00 0.07 -3.05; Ti 3.05 0.07 0.00; Ti -3.05 0.07 0.00; Ti 0.00 3.14 0.00"}, "the highest saddle, in r²SCAN": {"on a hop in which": "the guest moves 2.91 Å", "guest's nearest atoms' distances, Å": {"Ru": [2.39, 2.39, 2.39, 2.39]}, "guest's Bader charge, e": 0.15, "guest's Bader volume, Å³": 19.6, "guest's moment, μB": 0.59, "relaxation volume, Å³": 0.5, "atoms around the guest (x y z from it, Å)": "Ru -1.70 0.00 -1.68; Ru 1.70 0.00 -1.68; Ru -1.69 0.00 1.69; Ru 1.69 0.00 1.69; Ti 0.00 1.54 -3.00; Ti 0.00 -1.53 -3.00; Ti -3.01 -1.54 0.01; Ti -3.01 1.54 0.01; Ti 3.01 -1.54 0.01; Ti 3.01 1.54 0.01; Ti 0.00 -1.54 3.01; Ti 0.00 1.54 3.01"}, "path": {"about": "Energies here are r²SCAN's with the quicker settings, over form A, which is the lowest with the final ones. These hops can be repeated without end, and each round advances the guest by 2.17 Å along [0 1 1] on average.", "forms": {"A": {"energy, eV": 0.0, "form": "The guest is on a site of Ti, 0.08 Å from its centre. Empty site: Ti (3.0 Å from the guest)."}, "B": {"energy, eV": 0.23, "form": "The guest is on a site of Ti, 0.03 Å from its centre. Empty site: Ti (4.3 Å from the guest)."}}, "hops": [{"from": "A", "to": "B", "in which": "an atom of Ti moves 2.88 Å", "top, eV": 2.79}, {"from": "B", "to": "A", "in which": "an atom of Ti moves 2.88 Å", "top, eV": 2.79}, {"from": "A", "to": "A", "in which": "the guest moves 2.91 Å", "top, eV": 3.85}]}, "notes_on_the_results": {"doubts": ["In r²SCAN the guest and a vacancy on the Ti sites still attract by 0.21 eV when 5.31 Å apart. If that comes from the cell's size, that site's solution, binding and activation energies are off by up to as much."]}, "run_times": ["r²SCAN relaxation of the perfect supercell, in our DFT code (108 atoms): 68 s on 16 vCPUs (AMD EPYC).", "r²SCAN single points at the full cutoff, on the fine mesh with a search for lower electronic states, and on the coarse mesh, in our DFT code, 2 runs (107 to 108 atoms): 961 to 984 s each on 16 vCPUs (AMD EPYC).", "single points in PBEsol, RPBE, optB86b-vdW, in our DFT code, 2 runs (107 to 108 atoms): 192 to 217 s each on 8 vCPUs (AMD EPYC).", "relaxations of a reference crystal or molecule in each functional, in our DFT code, 8 runs (2 atoms): 6 to 14 s each on 8 vCPUs (AMD EPYC).", "a search for forms and paths with the learned potential PET-OMat-S 1.0, which only proposes structures (107 atoms): 207 s on 8 vCPUs (Intel Xeon).", "a stretch of the search for the lowest path, which is many r²SCAN relaxations and elastic bands, in our DFT code (107 atoms): 279 s on one H100.", "r²SCAN single points at the full cutoff, on the fine mesh with a search for lower electronic states, and on the coarse mesh, in our DFT code, 3 runs (107 to 108 atoms): 32 to 44 s each on one H100.", "single points in PBEsol, RPBE, optB86b-vdW, in our DFT code, 2 runs (107 to 108 atoms): 12 to 41 s each on one H100.", "a search for single sites' forms with the learned potential PET-OMat-S 1.0, which only proposes structures, 2 runs (107 to 108 atoms): 29 to 243 s each on 4 vCPUs (AMD EPYC, Intel Xeon).", "r²SCAN relaxations of one site, in our DFT code, 2 runs (107 to 108 atoms): 157 to 397 s each on 8 vCPUs (AMD EPYC, AMD EPYC 9755)."]}